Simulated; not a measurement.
{"formula": "Ga7AlAs8", "space_group": "F-43m", "property": "a dopant's or impurity's charge states, levels and formation energy", "of": {"defect": "S on As's site", "site": ["As", "16e", 0.3751, 0.3751, 0.3751]}, "series": ["Guests on As's site in Ga7AlAs8 (F-43m)", "S on As's site in different crystals"], "results": {"r²SCAN": {"method": {"name": "r²SCAN supercell at one k-point, searched from several starting structures in PBEsol, corrected for its size, and set against HSE06's band edges, with the energies of the states that are stable or nearly so from a larger supercell of 128 atoms at four k-points", "program": "VASP 6.6.1 for the supercells and the alignment of the band edges, and our DFT code for the host's permittivities, gap in HSE06 and competing phases, with our own scripts for the search, the relaxations and the size correction", "known_error": "As it's run here, 16 levels of single donors were 0.12 eV from measured ones on average, or 39% of their mean depth. It gave no value for 4 more, which may be the harder ones. The tests of the method as it's run here weren't blind: the calculation, and our rules for which values count, were refined after results on those cases had been seen, though nothing was fitted to them. With earlier builds and no larger supercell, a blind test missed our pass mark on 20 donors, whose depths were 0.15 eV from measured ones on average (75% of the mean depth). Formation energies were checked only for 8 interstitial 3d metals in Si, and were 0.43 eV (16%) from measured ones on average, and mostly too low.", "formation_energies": "They are VASP's, all lowered by 0.04 eV, which is our DFT code's difference from it on single points at a charge of +1, each with its own elements. That is because VASP's PAW files here are lighter."}, "values": {"host_band_gap_in_HSE06_eV": 1.48, "stable_charges": [1, 0], "transition_levels": [{"charges": "+1/0", "rests_on": "a hydrogen-like model with r²SCAN's band mass", "above_valence_band_eV": 1.48, "below_conduction_band_eV": 0.01, "kind": "shallow donor"}], "formation_energy_with_fermi_level_at_valence_band_top_eV": {"+1": -0.04, "0": 1.44, "-1": 3.59}, "formation_energy_with_fermi_level_in_mid_gap_eV": 0.7, "growth_for_these_energies": {"favours_the_defect": "most", "chemical_potentials_from_elements_at_0_K_eV": {"S": -1.84, "As": -0.9}, "in_equilibrium_with": ["elemental Ga", "solid GaAs from the Materials Project", "solid AlAs from the Materials Project", "solid Al₂S₃ from the Materials Project"]}}, "bader_charges": {"method": "Bader's partition of r²SCAN's density in our DFT code, on VASP's structures and spins, in units of e. They are usually much smaller than formal charges.", "by_the_cell's_charge": {"+1": {"guest": -1.15, "atom_that_it_replaces": -1.11, "nearest_neighbours": [{"element": "Ga", "count": 3, "mean_charge": 0.86, "in_the_perfect_crystal": 0.77}, {"element": "Al", "count": 1, "mean_charge": 2.14, "in_the_perfect_crystal": 2.1}]}}}, "second_code": {"method": "Our DFT code repeated the stable states in r²SCAN as single points on VASP's structures and spins, with its own PAW files and its own energies of the elements. It then searched each for a lower electronic state, with the spin free and the atoms held. The structures, the band edges, any change in a larger supercell and any hydrogen-like estimate are taken from the first calculation, so those aren't checked.", "formation_energy_from_the_elements_in_mid_gap": {"VASP_eV": -0.2, "dft_eV": -0.24, "difference_as_percent": -22.6}, "search_by_charge": {"+1": "It found no state more than 0.05 eV lower."}}}, "HSE06": {"method": {"name": "HSE06 supercell at one k-point, with the atoms relaxed from where r²SCAN left them after a search in PBEsol, and corrected for its size, with r²SCAN's changes of energy in a larger supercell of 128 atoms at four k-points", "program": "Our DFT code, after the semilocal runs in VASP 6.6.1, with our own scripts for the search, the relaxations and the size correction", "known_error": "As it's run here, 19 levels of single donors were 0.10 eV from measured ones on average, or 32% of their mean depth. It gave no value for 1 more, which may be the harder ones. The tests of the method as it's run here weren't blind: the calculation, and our rules for which values count, were refined after results on those cases had been seen, though nothing was fitted to them. With an earlier build of VASP, no larger supercell and the atoms held, a blind test missed our pass mark on 20 donors, whose depths were 0.13 eV from measured ones on average (59% of the mean depth)."}, "values": {"host_band_gap_eV": 1.48, "stable_charges": [1, 0], "transition_levels": [{"charges": "+1/0", "rests_on": "a hydrogen-like model with r²SCAN's band mass", "above_valence_band_eV": 1.48, "below_conduction_band_eV": 0.0, "kind": "shallow donor"}]}}, "DD-RSH-CAM": {"method": {"name": "DD-RSH-CAM supercell at one k-point, with the atoms relaxed from where r²SCAN left them after a search in PBEsol, and corrected for its size, with r²SCAN's changes of energy in a larger supercell of 128 atoms at four k-points", "program": "Our DFT code, after the semilocal runs in VASP 6.6.1, with our own scripts for the search, the relaxations and the size correction", "known_error": "As it's run here, 20 levels of single donors were 0.15 eV from measured ones on average, or 50% of their mean depth, and mostly too deep. The tests of the method as it's run here weren't blind: the calculation, and our rules for which values count, were refined after results on those cases had been seen, though nothing was fitted to them. With an earlier build of VASP, no larger supercell and the atoms held, a blind test missed our pass mark on 17 donors, whose depths were 0.19 eV from measured ones on average (79% of the mean depth)."}, "values": {"host_band_gap_eV": 1.71, "stable_charges": [1, 0], "transition_levels": [{"charges": "+1/0", "rests_on": "a hydrogen-like model with r²SCAN's band mass", "above_valence_band_eV": 1.71, "below_conduction_band_eV": 0.0, "kind": "shallow donor"}]}}}, "agreement": "The functionals r²SCAN, HSE06 and DD-RSH-CAM agree that this defect can turn positive (a donor level), and that it is stable at a charge of +1 and 0. A level counts here however deep it is, and needn't dope the crystal. The one level that can be compared is (+1/0): r²SCAN, HSE06 and DD-RSH-CAM make it shallow by the same hydrogen-like model, and differ by under 1% of the gap. These results aren't independent: the hybrids start from r²SCAN's structures and spins, or from each other's, and try no other charge, and r²SCAN takes HSE06's band edges.", "formation_energy_from_the_elements_in_mid_gap": {"about": "The guest comes from its element at 0 K, and any atom that it replaces returns to its own, so no compound limits their chemical potentials. The Fermi level is in the middle of HSE06's gap, and each method has its own lowest charge there. The elements have r²SCAN's structures and magnetic orders in each method, but for weak moments and moves worth under 0.05 eV, and any change that r²SCAN found in a larger supercell is added in each. Unless it's noted otherwise, the r²SCAN and rev-vdW-DF2 values are VASP's, shifted by our DFT code's difference from it on single points in r²SCAN. The HSE06 value comes from the same code and supercells as its levels, with no dispersion forces. The rev-vdW-DF2 value comes from single points in VASP on r²SCAN's structures and spins, at each charge within 0.5 eV of the lowest in r²SCAN. HSE06's and rev-vdW-DF2's formation energies haven't been checked against measurements.", "r²SCAN": {"program": "VASP, shifted towards our DFT code", "charge": 1, "energy_eV": -0.24}, "HSE06": {"program": "our DFT code", "charge": 1, "energy_eV": -0.27, "by_charge_with_fermi_level_at_valence_band_top_eV": {"+1": -1.01}}, "rev-vdW-DF2": {"program": "VASP, shifted towards our DFT code", "charge": 1, "energy_eV": -0.35}, "agreement": {"on_the_sign": "they agree", "spread_eV": 0.11, "spread_as_percent_of_the_mean_size": 38}}, "explaining_quantities": {"about": "These are for the first supercell, and the charges that came out stable, except those whose energy is only an estimate. Each functional relaxes from the last one's structure, and stops once it's predicted to gain under 8 meV more (16 in r²SCAN, after its first step), so distances may be a few hundredths of an Å off its own minimum, or still the last one's. One k-point can split bonds that should be equal, by as much as 6% for a soft centre in a narrow gap, and so a splitting of that size doesn't show a real distortion. A guest's move off its site may be false too. Orbitals are Kohn–Sham ones at the supercell's one k-point, which misses the band edges, and count from that functional's own valence-band top with no correction for the cell's charge, so they aren't transition levels. The nearest atoms needn't all be bonded.", "host_band_edges_on_r²SCAN's_structure_with_the_mean_potentials_aligned": {"r²SCAN": {"valence_band_top_eV": 0.0, "conduction_band_bottom_eV": 1.06}, "HSE06": {"valence_band_top_eV": -0.17, "conduction_band_bottom_eV": 1.31}}, "host_static_permittivity_in_r²SCAN_principal_values": [13.1, 13.1, 13.1], "r²SCAN": {"moments_and_shares": "within VASP's atomic spheres", "nearest_atoms_of_the_replaced_atom_Å": {"Al": [2.45], "Ga": [2.45, 2.45, 2.45]}, "by_charge": {"+1": {"no_atom_moved_in_this_functional": true, "nearest_atoms_Å": {"Al": [2.4], "Ga": [2.48, 2.49, 2.51]}, "guest_off_its_site_Å": 0.01, "largest_move_of_a_host_atom_Å": 0.06, "the_cell's_moment_μB": 0, "highest_filled_orbital": {"eV": -0.26, "percent_on_the_guest": 1}, "lowest_empty_orbital": {"eV": 1.46, "percent_on_the_guest": 3}}}}, "HSE06": {"moments_and_shares": "Hirshfeld's and Voronoi's, in our DFT code", "nearest_atoms_of_the_replaced_atom_Å": {"Al": [2.45], "Ga": [2.45, 2.45, 2.45]}, "by_charge": {"+1": {"no_atom_moved_in_this_functional": true, "nearest_atoms_Å": {"Al": [2.4], "Ga": [2.48, 2.49, 2.51]}, "guest_off_its_site_Å": 0.01, "largest_move_of_a_host_atom_Å": 0.06, "the_cell's_moment_μB": 0, "highest_filled_orbital": {"eV": -0.29, "percent_on_the_guest": 1}, "lowest_empty_orbital": {"eV": 1.87, "percent_on_the_guest": 4}}}}, "DD-RSH-CAM": {"moments_and_shares": "Hirshfeld's and Voronoi's, in our DFT code", "nearest_atoms_of_the_replaced_atom_Å": {"Al": [2.44], "Ga": [2.46, 2.46, 2.46]}, "by_charge": {"+1": {"no_atom_moved_in_this_functional": true, "nearest_atoms_Å": {"Al": [2.39], "Ga": [2.49, 2.5, 2.51]}, "guest_off_its_site_Å": 0.01, "largest_move_of_a_host_atom_Å": 0.06, "the_cell's_moment_μB": 0, "highest_filled_orbital": {"eV": -0.29, "percent_on_the_guest": 1}, "lowest_empty_orbital": {"eV": 1.97, "percent_on_the_guest": 5}}}}}, "structure": {"host": {"relaxed_in": "r²SCAN", "relaxed_by": "our DFT code", "cell": {"a": 11.34}, "sites": [["Ga", "4a", 0, 0, 0], ["Ga", "24g", 0.0002, 0.25, 0.25], ["Al", "4b", 0.5, 0.5, 0.5], ["As", "16e", 0.3751, 0.3751, 0.3751], ["As", "16e", 0.875, 0.875, 0.875]], "starting_structure": "an ordered model of a disordered alloy, made by putting other elements into a structure from the Materials Project or the Crystallography Open Database and relaxing it with the learned potential PET-OMat"}, "defect_in_r²SCAN": {"supercell_vectors_Å": [[0.0, 11.34, 0.0], [-11.34, 0.0, 0.0], [0.0, 0.0, 11.34]], "the_16_nearest_atoms_from_the_guest_by_charge_Å": {"+1": [["Al", 1.39, 1.39, 1.39], ["Ga", -1.43, -1.43, 1.44], ["Ga", -1.42, 1.45, -1.44], ["Ga", 1.46, -1.43, -1.45], ["As", 0.0, 2.82, 2.81], ["As", 2.82, 2.81, 0.0], ["As", 2.82, 0.0, 2.81], ["As", -2.81, -0.01, -2.82], ["As", -0.01, -2.82, -2.83], ["As", -2.82, 0.02, 2.83], ["As", -2.82, -2.83, -0.01], ["As", 0.02, -2.82, 2.83], ["As", -2.82, 2.83, 0.02], ["As", 2.83, -2.83, 0.02], ["As", 0.03, 2.84, -2.84], ["As", 2.85, 0.03, -2.84]]}}}, "notes": {"on all the methods": ["Charges from +1 to −1 were calculated, in a supercell of 64 atoms whose images lie 11.3 Å apart. There, at one mean-value k-point, away from Γ, VASP relaxed 28 defect structures with PBEsol, and then, with r²SCAN, the best at each charge that the defect held. A relaxation stops, often at its first step in the second functional, once it is predicted to gain under 4 meV more in the first or 8 meV in the second (16 after its first step), and that gain is counted. One that runs out of steps may have up to 50 meV left. The size correction (after Kumagai and Oba) uses a static permittivity of 13.1. Of the structures in PBEsol, 4 began from random distortions on the reported site, at a charge of +1. Where PBEsol left other forms near the best there, the lowest few were relaxed in r²SCAN too. Last, two in PBEsol began from the best structure of a nearby charge. That stage found no clearly lower state that is counted. Each of two sites of As had its own search through the charges. The numbers here are for the site As1, on which the defect costs least in r²SCAN, to within 0.05 eV, at a charge of +1.", "At a charge of −1 the extra electrons spread widely from each of the search's usual starting structures that settled in PBEsol, whose conduction band lies too low. So four distorted starting structures were relaxed again at a k-point where that band lies 0.73 eV higher. The lowest structure that kept those electrons localised was relaxed in r²SCAN at the usual k-point, and kept them there too.", "The levels on the other site are only for information, and are from r²SCAN's energies in the first supercell, counted from HSE06's valence-band top. On As2 it costs 0.09 eV more in mid-gap, and has (+1/0) shallow, under 0.01 eV from the conduction-band bottom by a hydrogen-like model.", "Only the nearest neighbours are listed, so longer bonds may be left out.", "An element's sites are numbered in the order in which the structure lists them.", "Every value leaves out spin–orbit coupling, which in r²SCAN narrows the host's gap by 0.10 eV (10%).", "The host was relaxed with its symmetry kept. On a coarser k-mesh that both codes took, VASP's gap with the supercell's PAW files differs from our DFT code's in HSE06 by −0.015 eV (−1.0%), and in DD-RSH-CAM by −0.066 eV (−3.8%). The conduction-band bottom is set by our DFT code's gap, so depths below it from VASP's cells would change by as much against VASP's own.", "DD-RSH-CAM's share of exact exchange comes from the electronic permittivity in r²SCAN, and wasn't made self-consistent. Fitted to the screening in the random-phase approximation on r²SCAN's bands, its inverse range is 1.20 Å⁻¹.", "The search can still miss a lower structure. In 91 settled defects of a random sample, twelve further random starting structures at each charge that they held lowered the least energy at some Fermi level by over 0.1 eV in 11, in r²SCAN's first supercell. The median of those falls was 0.4 eV (17% of the gap), and the largest 1.9 eV. Counting unstable charges too, 27 of 424 states fell by over 0.1 eV. This record's values include no such further random structures.", "To scale any error here, 0.1 eV is 6.7% of this crystal's gap in HSE06. The tests and other runs of ours that the methods' notes cite mostly used earlier builds of the programs."], "on r²SCAN": ["Aligned by the mean electrostatic potential, HSE06's valence-band top lies 0.17 eV below r²SCAN's, and its conduction-band bottom 0.25 eV above r²SCAN's, whose gap is 1.06 eV with the supercell's settings. Unless it is said below, a deep level stays put while those edges move, so its depth changes by that edge's shift.", "With r²SCAN, VASP also relaxed the states that are stable or nearly so in a larger supercell, of 128 atoms whose images lie 16.0 Å apart, and corrected them likewise. That changed their energies by +0.02 eV at +1. In that cell they and the perfect crystal were last relaxed with four k-points in place of one, which by itself changed their energies by up to 0.01 eV. The results include those changes, while the structures are the first cell's. Any other charge takes the change of the nearest one that was repeated. Counting from the valence-band top, the first cell alone gave (+1/0) shallow, under 0.01 eV from the conduction-band bottom by a hydrogen-like model.", "The level (+1/0) is shallow: no deeper state of its electron was found by a search that began in PBEsol, and a hydrogen-like model with a calculated band mass of 0.082 free-electron masses binds it by under 0.01 eV. No negative state was found to be stable in the gap (though the crossing (+1/−1) lies only 0.33 eV inside the conduction band).", "At a charge of +1, it has 1 Al at 2.40 Å and 3 Ga at 2.49 Å, where As had 3 Ga at 2.45 Å and 1 Al at 2.45 Å.", "At a charge of −1 it or the atoms near it can rearrange, but the best such structure that was found misses being stable by 0.67 eV where it comes nearest: it has 1 Al at 2.31 Å and 2 Ga at 2.34 Å, where As had 3 Ga at 2.45 Å and 1 Al at 2.45 Å (of which 1 Ga is now 3.17 Å away), and lies 1.0 Å off the site, and one Ga atom has moved 0.7 Å off its site.", "These energies put the crystal 2 meV per atom above its competing phases of other formulas, which is within the functional's error, so it is taken as level with them, which narrows the chemical potentials' range or fixes them.", "With the Fermi level less than 0.04 eV above the valence-band top its energy is below zero, so it would form until it had pushed the Fermi level back.", "The chemical potentials rest on energies at 0 K in r²SCAN, by our DFT code, of the elements, the host and any competing phases, each relaxed within its symmetry and searched for lower magnetic states in small cells. Those phases were picked from lists of known and predicted crystals by earlier calculations and learned potentials' estimates, so one may have been missed. Unmeasured cells that seem to be only the host with a little of the guest weren't counted."], "on HSE06": ["Our DFT code then relaxed the perfect cell and three of the defect's structures in HSE06, on the same lattice. The perfect cell's atoms hardly moved. The valence-band top and the gap of 1.48 eV are HSE06's by our DFT code for the crystal's own cell, whose atoms were relaxed likewise, but on a k-mesh and with its symmetry kept. That hardly changed the gap.", "At each structure's end our DFT code searched for a lower electronic state, with the net spin free. The atoms were held in that search, so it can miss a state that is lower only once they have moved. For the states that count it found none more than 0.03 eV lower.", "With r²SCAN, VASP also relaxed the states that are stable or nearly so in a larger supercell, of 128 atoms whose images lie 16.0 Å apart, and corrected them likewise. That changed their energies by +0.02 eV at +1. In that cell they and the perfect crystal were last relaxed with four k-points in place of one, which by itself changed their energies by up to 0.01 eV. HSE06 wasn't run in that cell, and its energies at those charges are given the same changes. Any other charge takes the change of the nearest one that was repeated.", "As the Fermi level rises through the gap, the defect's charge goes from +1 to 0. (+1/0) is shallow: no deeper state of its electron was found, and a hydrogen-like model with a calculated band mass of 0.082 free-electron masses binds it by under 0.01 eV. No negative state was found to be stable in the gap (though the crossing (+1/−1) lies only 0.39 eV inside the conduction band).", "Counting from the valence-band top, the study from r²SCAN's energies, in the same gap, has (+1/0) shallow, under 0.01 eV from the conduction-band bottom by a hydrogen-like model.", "At a charge of +1, it has 1 Al at 2.40 Å and 3 Ga at 2.49 Å, where As had 3 Ga at 2.45 Å and 1 Al at 2.45 Å.", "At a charge of −1 it can rearrange, but the best such structure that was found misses being stable by 0.79 eV where it comes nearest: it has 1 Al at 2.31 Å and 2 Ga at 2.34 Å, where As had 3 Ga at 2.45 Å and 1 Al at 2.45 Å (of which 1 Ga is now 3.16 Å away), and lies 1.0 Å off the site, and one Ga atom has moved 0.8 Å off its site.", "The defect's own relaxation in HSE06 gained 0.00 eV at +1, 0.00 eV at 0 and 0.01 eV at −1.", "A shallow level's depth isn't the hybrid's own, since the model takes the mass and permittivity that the study in r²SCAN used."], "on DD-RSH-CAM": ["Our DFT code then relaxed the perfect cell and three of the defect's structures in DD-RSH-CAM, on the same lattice. The perfect cell's atoms moved by up to 0.01 Å, which gained 0.00 eV, and the defect's structures were given the same moves beforehand. The valence-band top and the gap of 1.71 eV are DD-RSH-CAM's by our DFT code for the crystal's own cell, whose atoms were relaxed likewise, but on a k-mesh and with its symmetry kept. That hardly changed the gap. DD-RSH-CAM's share of exact exchange falls from 100% at short range to 9% at long range, which is the inverse of the crystal's electronic permittivity, and is half way between at 0.4 Å.", "At each structure's end our DFT code searched for a lower electronic state, with the net spin free. The atoms were held in that search, so it can miss a state that is lower only once they have moved. For the states that count it found none more than 0.03 eV lower.", "With r²SCAN, VASP also relaxed the states that are stable or nearly so in a larger supercell, of 128 atoms whose images lie 16.0 Å apart, and corrected them likewise. That changed their energies by +0.02 eV at +1. In that cell they and the perfect crystal were last relaxed with four k-points in place of one, which by itself changed their energies by up to 0.01 eV. DD-RSH-CAM wasn't run in that cell, and its energies at those charges are given the same changes. Any other charge takes the change of the nearest one that was repeated.", "As the Fermi level rises through the gap, the defect's charge goes from +1 to 0. (+1/0) is shallow: no deeper state of its electron was found, and a hydrogen-like model with a calculated band mass of 0.082 free-electron masses binds it by under 0.01 eV. No negative state was found to be stable in the gap (though the crossing (+1/−1) lies only 0.21 eV inside the conduction band).", "Counting from the valence-band top, the study from r²SCAN's energies, in HSE06's gap of 1.5 eV, has (+1/0) shallow, under 0.01 eV from the conduction-band bottom by a hydrogen-like model.", "At a charge of +1, it has 1 Al at 2.39 Å and 3 Ga at 2.50 Å, where As had 1 Al at 2.44 Å and 3 Ga at 2.46 Å.", "At a charge of −1 it can rearrange, but the best such structure that was found misses being stable by 0.42 eV where it comes nearest: it has 1 Al at 2.30 Å and 2 Ga at 2.34 Å, where As had 1 Al at 2.44 Å and 3 Ga at 2.46 Å (of which 1 Ga is now 3.14 Å away), and lies 1.0 Å off the site, and one Ga atom has moved 0.8 Å off its site.", "The defect's own relaxation in DD-RSH-CAM gained 0.00 eV at +1, 0.00 eV at 0 and 0.01 eV at −1.", "A shallow level's depth isn't the hybrid's own, since the model takes the mass and permittivity that the study in r²SCAN used."]}, "run_times": ["HSE06 single point, with a search for lower states, in our DFT code (64 atoms): 180 s on 8 vCPUs (AMD EPYC).", "HSE06 relaxation, with a search for lower states, in our DFT code, 4 runs (64 atoms): 117 to 514 s each on 8 vCPUs (AMD EPYC, Intel Xeon).", "HSE06 band edges of the host in our DFT code, 2 runs (16 atoms): 17 to 40 s each on 16 vCPUs (AMD EPYC, Intel Xeon).", "HSE06 relaxation of the host's own cell in our DFT code (16 atoms): 37 s on 16 vCPUs (Intel Xeon).", "DD-RSH-CAM single point, with a search for lower states, in our DFT code (64 atoms): 259 s on 8 vCPUs (AMD EPYC).", "DD-RSH-CAM relaxation, with a search for lower states, in our DFT code, 4 runs (64 atoms): 169 to 913 s each on 8 vCPUs (AMD EPYC, Intel Xeon).", "DD-RSH-CAM band edges of the host in our DFT code (16 atoms): 20 s on 16 vCPUs (AMD EPYC).", "DD-RSH-CAM relaxation of the host's own cell in our DFT code (16 atoms): 61 s on 8 vCPUs (AMD EPYC).", "DD-RSH-CAM band edges of the host in our DFT code (16 atoms): 48 s on 8 vCPUs (AMD EPYC).", "HSE06 single point of a reference in our DFT code, 2 runs (2 to 32 atoms): 28 to 44 s each on 8 vCPUs (AMD EPYC).", "r²SCAN single point, with a search for lower states, in our DFT code, 2 runs (64 atoms): 52 to 54 s each on 8 vCPUs (AMD EPYC).", "r²SCAN single point of a reference in our DFT code, 2 runs (2 to 32 atoms): 5 to 6 s each on 8 vCPUs (AMD EPYC)."]}